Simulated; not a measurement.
{"formula": "Zr2Sb", "space_group": "I4/mmm", "property": "surface energy and work function", "of": {"face": "(1 1 0)", "terminations": ["Zr, with ZrSb at 1.46 Å beneath it as cut", "ZrSb, with Zr at 1.46 Å beneath it as cut"]}, "method": {"name": "r²SCAN on a slab", "program": "dft", "known_error": "In our r²SCAN tests, work functions were 0.2 eV too low on average and up to 0.7 (37 faces of 16 crystals), and five elements' mean surface energies within 21% of measurement; compounds' are untested."}, "notes": ["The surface stress is rough: in our test on one face of a metal, it went from 0.8 to 1.9 N/m with the mesh and the thickness.", "The cut breaks 17.2 Zr–Sb (2.99 to 3.02 Å) and 17.2 Zr–Zr (2.92 to 3.74 Å) bonds per nm², for the two new faces together.", "The slab's two sides differ, so its energy and stress are their means, and any pair of numbers is in the order of the terminations.", "The slab is bare and stoichiometric. A learned potential (PET-OMat) chose its cut and starting positions, from which r²SCAN relaxed it, with its middle held. A reconstruction may have been missed, and no other thickness was tried.", "The values leave out spin–orbit coupling."], "structure": {"cell": {"a": 4.134, "c": 15.928}, "sites": [["Zr", "4c", 0, 0.5, 0], ["Zr", "4e", 0, 0, 0.1769], ["Sb", "4e", 0, 0, 0.3614]], "relaxed_in": "r²SCAN", "starting_structure": "a calculated one from the Materials Project", "slab": {"atoms": 30, "thickness_A": 14.6, "surface_cell": {"a": 5.85, "b": 8.48, "gamma": 110.2}}}, "values": {"mean_surface_energy_J_per_m2": 1.39, "work_function_eV": [3.51, 3.94], "mean_tensile_surface_stress_averaged_over_directions_N_per_m": 2.3, "outer_atoms_move_out_from_slab_middle_A": [{"Zr": -0.08}, {"Zr": -0.26, "Sb": 0.13}]}, "ground_state": {"method": "r²SCAN", "program": "dft", "energy_above_hull_meV_per_atom": 0, "magnetic_order": "none"}, "notes_on_the_results": {"notes": ["Another cut of this face gives 1.38 J/m²."]}, "run_times": {"this_property": ["The learned potential PET-OMat, first guess at the structure, which DFT may not use (6 atoms): 7 s on 4 vCPUs (Intel Xeon).", "The learned potential PET-OMat, screening and relaxations of candidate slabs, 3 runs (at most 112 atoms): from 39 s (1 face) to 2.9 min (12 faces) on 16 vCPUs (AMD EPYC), summing to 4.3 min.", "r²SCAN relaxation in a fixed cell, 5 runs (cell with vacuum): from 13 s (12 atoms, 81 k-points, 4 steps) to 4.5 min (60 atoms, 21 k-points, 6 steps) on 16 vCPUs (AMD EPYC), summing to 8.6 min.", "r²SCAN single point, 4 runs: from 28 s (12 atoms, 196 k-points, cell with vacuum) to 84 s (6 atoms, 1,666 k-points) on 4 vCPUs (AMD EPYC), summing to 3.8 min.", "r²SCAN single point, 6 runs: from 27 s (12 atoms, 952 k-points) to 2.1 min (48 atoms, 56 k-points, cell with vacuum) on 16 vCPUs (AMD EPYC), summing to 8.2 min.", "Together these used 5.9 vCPU-hours.", "These runs were for 5 cuts of its faces together."]}}